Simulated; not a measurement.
{"formula": "K4IBr2Cl", "space_group": "Imma", "property": "refractive index and optical absorption", "method": {"name": "r²SCAN+rVV10 by independent particles, moved to HSE06's gap, without excitons, local fields, phonons or spin–orbit coupling", "program": "dft", "known_error": "In our tests on 54 crystals with direct gaps over 1.2 eV, it missed the refractive index measured below the gap by 3% on average, while Abbe numbers were about a quarter too high, and absorption near the edge was often only half the measured."}, "notes": ["If p, d or f levels of I form a band edge, spin–orbit coupling mixes them, which can shrink the spread between polarisations.", "The onsets rest on HSE06's gap, which is too narrow in such halides, and leave out excitons, which lower a real edge and so take back part of that error. In our tests on five, that gap lay from 1.5 eV under the measured edge of absorption to 0.3 above it.", "The remaining notes are on the crystal's structure and ground state.", "The gap of a halide in r²SCAN+rVV10 is typically 25 to 35% too narrow, by our tests.", "With spin–orbit coupling a gap in r²SCAN+rVV10 is usually too narrow, so it needn't be nearer the real one than the gap without."], "caution": "Some of these results are doubtful; see the notes after them.", "structure": {"cell": {"a": 9.333, "b": 9.329, "c": 13.196}, "sites": [["K", "8h", 0, 0.0123, 0.7455], ["K", "8i", 0.2421, 0.25, 0.5058], ["I", "4c", 0.25, 0.25, 0.25], ["Br", "4a", 0, 0, 0], ["Br", "4d", 0.25, 0.25, 0.75], ["Cl", "4b", 0, 0, 0.5]], "relaxed_in": "r²SCAN+rVV10", "starting_structure": "a calculated one from the Alexandria database"}, "values": {"refractive_index_at_long_wavelengths": 1.63, "electronic_permittivity": 2.66, "refractive_index_at_589_nm": 1.66, "refractive_index_at_589_nm_by_polarisation": {"along a": 1.66, "along b": 1.66, "along c": 1.65}, "birefringence_at_long_wavelengths": 0.001, "birefringence_at_589_nm": 0.002, "abbe_number": 35, "onset_of_direct_absorption_at_1_per_μm_eV": 5.36, "onset_above_band_gap_eV": 0.17, "onset_of_direct_absorption_at_10_per_μm_eV": 6.38, "direct_absorption_at_589_nm_per_μm": 0, "efficiency_of_an_ideal_solar_cell_0.5_μm_thick_by_direct_absorption_percent": 0.0}, "ground_state": {"method": "r²SCAN+rVV10", "program": "dft", "energy_above_hull_meV_per_atom": 20, "magnetic_order": "none"}, "notes_on_the_results": {"notes": ["Every transition is moved up by 0.55 eV, which makes the least direct gap 5.19 eV, as in HSE06. That is also its band gap.", "The transition across r²SCAN+rVV10's least direct gap, at Γ, is allowed: its Kane energy 2|p|²/m is 1.13 eV, as a mean over polarisations (3.4 along a, 0.00 along b and 0.00 along c).", "Some polarisation reaches 1 per μm at 5.23 eV, and at 5.41 eV all of them do, a spread of 0.17 eV. By axis, it is first reached at 5.23 eV along a, 5.41 eV along b and 5.37 eV along c.", "Up to 12 eV, the mean ε₂, smoothed by 0.1 eV, has peaks of 4.2 at 7.7 eV and 3.6 at 9.7 eV.", "Spin–orbit coupling, which is left out, narrows the least direct gap by 0.23 eV, and may move the onsets by as much."]}, "run_times": {"this_property": ["HSE06 single point with band energies (16 atoms, 2×2×2 k-mesh, bands at 1 k-point): 26 s on 16 vCPUs (Intel Xeon).", "r²SCAN+rVV10 single point with independent-particle optics (16 atoms, 3×3×3 k-mesh, 172 bands, k·p interpolation between the k-points): 2.4 min on 4 vCPUs (Intel Xeon).", "r²SCAN+rVV10 single point with independent-particle optics (16 atoms, 3×3×3 k-mesh, 1 k-point for the optics, 52 empty bands): 52 s on 4 vCPUs (Intel Xeon).", "Together these used 20 vCPU-minutes."]}}